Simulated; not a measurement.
{"formula": "Cu2Au7Al2", "space_group": "C2/m", "property": "orbital make-up of the electronic states", "method": {"name": "r²SCAN, with Löwdin's projections of the states", "program": "our DFT code", "known_error": "In our tests on 61 crystals, our DFT code and VASP agreed within 0.05 eV on a centre and 1 point on a share nine times in ten, but another choice of orbitals often changes a share by 10 to 60% of itself, and typically moves a centre by 0.1 eV, or by 0.3 for an early metal's d and 0.7 for a metal's p."}, "notes": ["Our DFT code projects the states on free atoms' orbitals, made orthogonal by Löwdin's method, and our own script averages over energy, so counts and shares are approximate.", "A shell's centre is the mean energy of the middle 80% of its filled states, over all its element's atoms, and its marks are the means around their 10% and 90% points. Its count includes its share of the bonds, so a formally empty shell has one too.", "Energies are from the Fermi level, and states are counted down to −12 eV, or −17 for Al 3p. A shell may have gaps between its marks, so its centre is a mean and needn't be a level. Weight in a distant band can pull a mark far out, and the centre too.", "Densities of states are of both spins, and are converged to about 5%, except beside narrow peaks and in dips. Those at the Fermi level are averaged over about 0.1 eV, so beside a steep edge they take in its tail.", "These states are calculated without spin–orbit coupling, which would split Au 5d."], "caution": "Some of these results are doubtful; see the notes after them.", "structure": {"cell": {"a": 5.512, "b": 8.051, "c": 8.755, "beta": 107.34}, "sites": [["Cu", "4g", 0, 0.245, 0], ["Au", "2c", 0, 0, 0.5], ["Au", "4i", 0.3198, 0, 0.1246], ["Au", "8j", 0.1642, 0.2508, 0.3224], ["Al", "4i", 0.1529, 0, 0.8181]], "relaxed_in": "r²SCAN", "starting_structure": "a calculated one from the Alexandria database"}, "values": {"filled_shells": {"Cu 3d": {"electrons_per_atom": 9.8, "centre_eV": -2.84, "lower_mark_eV": -4.7, "upper_mark_eV": -2.1}, "Au 5d": {"electrons_per_atom": 9.7, "centre_eV": -4.86, "lower_mark_eV": -6.6, "upper_mark_eV": -2.8}, "Al 3p": {"electrons_per_atom": 2.6, "centre_eV": -4.58, "lower_mark_eV": -7.8, "upper_mark_eV": -0.7}}, "states_at_the_fermi_level_per_eV_per_atom": 0.3, "mean_states_per_eV_per_atom_in_ranges_from_the_fermi_level": {"−1.5 to 0 eV": 0.29, "−0.3 to 0 eV": 0.29, "0 to 0.3 eV": 0.3, "0 to 1.5 eV": 0.27}, "shares_at_the_fermi_level_percent": {"Al 3p": 24, "Au 5d": 19, "Cu 3d": 6, "the rest": 51}, "states_at_the_fermi_level_per_eV_per_atom_of_its_element": {"Cu 3d": 0.098, "Au 5d": 0.088, "Al 3p": 0.4}}, "ground_state": {"method": "r²SCAN", "program": "our DFT code", "energy_above_hull_meV_per_atom": 39, "magnetic_order": "none"}, "notes_on_the_results": {"notes": ["Within 1.5 eV of the Fermi level the density of states, per eV and atom and averaged over about 0.1 eV, is highest (0.31) at +0.10 eV. Within 1.5 eV of the Fermi level it is lowest (0.22) at +1.05 eV.", "The rest of the states lies in shells that aren't named, such as most elements' outer s, or in no orbital, as between the atoms. At the Fermi level it is so large that the named shells are a poor description. Most metals' empty p shells aren't projected on, so their neighbours' counts and shares take in part of that weight."]}, "run_times": {"this_property": ["Our DFT code, r²SCAN single point with density of states (11 atoms, 320 k-points, 1,800-point k-mesh for the density of states): 63 s on 16 vCPUs (Intel Xeon)."]}}